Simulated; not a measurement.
{"formula": "YCuSnSeS2", "space_group": "Cmcm", "property": "spin–orbit splittings at the band edges", "method": {"name": "r²SCAN with spin–orbit coupling", "program": "dft", "known_error": "In our tests on 11 semiconductors with no atom heavier than tellurium, r²SCAN's split-off energies were typically 5% under the measured ones (in Carrier and Wei, arXiv:cond-mat/0403409), while its gaps are usually too narrow, and its spin splittings have had only one test against measurement (Sakano et al., arXiv:1205.3005)."}, "notes": ["The bands, and so the gap, were made self-consistent with spin–orbit coupling, with no atom moved.", "The crystal has an inversion, which with time reversal keeps every level twofold, so no band's spins are split.", "Coordinates of k are in the reciprocal axes of the conventional cell.", "The remaining notes are on the crystal's structure and ground state.", "r²SCAN puts Cu's and Ag's filled d levels too high, so such a compound's gap is typically 0.6 to 1.1 eV too narrow, and can close."], "values": {"r²SCAN_gap_without_the_coupling_eV": 1.24, "r²SCAN_gap_with_the_coupling_eV": 1.2, "valence_top_at": "Γ", "conduction_bottom_at": "near k = (0.37, 0.98, 0)", "valence_spin_splitting_meV": 0, "valence_spin_splitting_coefficient_α_eV_Å": 0, "conduction_spin_splitting_meV": 0, "conduction_spin_splitting_coefficient_α_eV_Å": 0}, "structure": {"cell": {"a": 3.921, "b": 13.015, "c": 10.552}, "sites": [["Y", "4a", 0, 0, 0], ["Cu", "4c", 0, 0.469, 0.25], ["Sn", "4c", 0, 0.7706, 0.25], ["Se", "4c", 0, 0.0882, 0.25], ["S", "8f", 0, 0.3652, 0.0737]], "relaxed_in": "r²SCAN", "starting_structure": "a calculated one from the Open Quantum Materials Database"}, "ground_state": {"method": "r²SCAN", "program": "dft", "energy_above_hull_meV_per_atom": 81, "magnetic_order": "none"}, "notes_on_the_results": {"notes": ["Without the coupling, neither edge is a threefold level that lies clear of the other bands, so no split-off energy is given."]}, "run_times": {"this_property": ["r²SCAN+SOC single point with band energies (12 atoms, 48 k-points, with a search for the band edges over many further k-points): 18 s on 16 vCPUs (AMD EPYC)."]}}